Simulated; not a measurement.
{"formula": "Y2HfNiCu2Al3", "space_group": "Amm2", "property": "optical response and colour of a metal", "method": {"name": "r²SCAN", "program": "dft", "known_error": "In our tests on 21 metals, its reflectance near 633 nm missed the measured one by 4 percentage points in the median, but by 19 to 28 in copper, TiN and AuAl₂, and in an earlier test by 38 in VN."}, "notes": ["The spectrum is that of independent particles, without local fields or spin–orbit coupling. The free electrons' damping isn't calculated, but taken as 0.1 eV. The transitions between bands are smeared by 0.1 eV, and their lifetimes, which would smooth peaks and dips, are left out.", "A reflectance is a flat surface's at normal incidence, and the colour is that of its mirror reflection in daylight. They and ε are means over polarisations. The film is free-standing and has that mean ε, and the sunlight is AM1.5G. The sphere is far smaller than the wavelength, and a value for a range is a mean over photon energy.", "r²SCAN puts the filled d bands of Cu too high, so any transitions from them begin too low, in a true metal by some tenths of an eV.", "The lowest plasmon is taken as the first energy at which ε₁ rises through zero with an ε₂ under 2, or under 5 if that zero is sharp. The strongest peak of energy loss can lie far higher. Over 8 eV ε₁ often grazes zero, so the plasmon can be many eV wide, and another zero could have counted. Its energy hasn't been tested against measurement."], "structure": {"cell": {"a": 3.941, "b": 11.928, "c": 6.803}, "sites": [["Y", "4d", 0, 0.2055, 0], ["Hf", "2a", 0, 0, 0.39], ["Ni", "2a", 0, 0, 0.779], ["Cu", "4e", 0.5, 0.1565, 0.2987], ["Al", "2b", 0.5, 0, 0.032], ["Al", "4e", 0.5, 0.1136, 0.6722]], "relaxed_in": "r²SCAN", "starting_structure": "a calculated one from the Open Quantum Materials Database"}, "values": {"unscreened_plasma_energy_of_free_electrons_eV": 3.52, "least_unscreened_plasma_energy_over_polarisations_eV": 3.06, "polarisation_of_plasmon_and_onset": "along a", "lowest_plasmon_eV": 14.73, "interband_onset_eV": null, "reflectance_percent": {"450 nm": 51, "550 nm": 52, "633 nm": 52, "650 nm": 53}, "permittivity_at_633_nm": {"ε1": 0.62, "ε2": 19}, "interband_ε2": {"0.5 eV": 64, "0.75 eV": 35, "1 eV": 26, "1.25 eV": 22, "1.5 eV": 21, "2 eV": 19, "3 eV": 13, "5 eV": 8.6}, "colour_CIELAB": {"L*": 77, "a*": 0, "b*": 0, "C*": 1}, "sunlight_absorbed_by_an_opaque_piece_percent": 44, "daylight_through_a_10_nm_film_percent": 25, "width_of_hyperbolic_range_eV": 0.0, "absorption_of_a_small_sphere_in_water_um2_per_um3": {"400 to 700 nm": 16, "700 to 1350 nm": 6.3}, "mean_interband_ε2_from_800_to_2500_nm": 30}, "ground_state": {"method": "r²SCAN", "program": "dft", "energy_above_hull_meV_per_atom": 43, "magnetic_order": "none"}, "notes_on_the_results": {"notes": ["The free electrons' plasma energy is 3.52 eV (4.2 along a, 3.1 along b and 3.1 along c). The plasmon is given for light polarised along a, where the crystal conducts best. That polarisation's ε₁ first rises through zero at 1.34 eV, but with an ε₂ of 13 that is too damped to count as a plasmon. The lowest zero that is sharp, or has little loss, is the plasmon at 14.73 eV.", "For light polarised along a, the ε₂ of the transitions between bands is already over 1 at 0.3 eV, the lowest energy that is looked at, so no onset is given. A clear window, in which it stays under 1 just above the plasmon, is looked for only where the plasmon lies under 5 eV.", "At 633 nm, by axis, ε is 1.8 + 18i along a, 0.56 + 17i along b and −0.49 + 22i along c. Depending on the polarisation, it reflects 50% along a, 51% along b and 56% along c, a contrast of 6 points.", "The absorption of a small sphere of it in water has no strong, clear peak between 0.5 and 5 eV, but rises to 57 μm² per μm³ by 5 eV. The sphere's plasmon needs ε₁ near −3.5 and a small ε₂.", "From 2.07 eV to 2.58 eV, ε₁ is negative for one polarisation and positive for another, and that is the widest of several such stretches. But to count as hyperbolic it has to be larger in size than ε₂ in both, and no such range is 0.05 eV wide. Within that stretch it comes nearest at 2.37 eV, where ε is −0.24 + 15i along a, 2.3 + 16i along b and −2.7 + 18i along c."]}, "run_times": {"this_property": ["r²SCAN single point with independent-particle optics (9 atoms, 420 k-points, 210-point k-mesh for the optics, 126 bands, k·p interpolation between the k-points): 2.0 min on 4 vCPUs (AMD EPYC)."]}}